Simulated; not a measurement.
{"formula": "Ca2AuGa12", "space_group": "P4/mmm", "property": "Mössbauer parameters", "of": {"nucleus": "197Au"}, "method": {"name": "r²SCAN", "program": "dft", "known_error": "Those of linear gold(I) were 11 to 38% too small, and those of square-planar gold(III) up to 1.9 mm/s off, most of all where the measured one is near zero."}, "notes": ["Spin–orbit coupling is left out, which can move the gradients at and beside Au. In our tests it moved some heavy elements' by next to nothing, and Bi's in Bi₂Se₃ by over half.", "The line was fitted to shifts from −1.47 to +2.45 mm/s, so one outside that range may be further off."], "caution": "Some of these results are doubtful; see the notes after them.", "structure": {"cell": {"a": 4.297, "c": 15.962}, "sites": [["Ca", "2g", 0, 0, 0.2521], ["Au", "1a", 0, 0, 0], ["Ga", "2h", 0.5, 0.5, 0.1843], ["Ga", "2h", 0.5, 0.5, 0.3376], ["Ga", "4i", 0, 0.5, 0.094], ["Ga", "4i", 0, 0.5, 0.4233]], "relaxed_in": "r²SCAN", "starting_structure": "a calculated one from the Alexandria database"}, "values": {"sites": {"Au": {"isomer_shift_mm_per_s": null, "quadrupole_splitting_mm_per_s": -0.05}}}, "ground_state": {"method": "r²SCAN", "program": "dft", "energy_above_hull_meV_per_atom": 12, "magnetic_order": "none"}, "notes_on_the_results": {"notes": ["The parameters are for atoms at rest. Velocities are for the γ ray of 77.3 keV. The splitting has the sign of eQVzz, for the ground level's tabulated quadrupole moment Q of +547 mb (Stone, IAEA, INDC(NDS)-0833, 2021).", "At Au the isomer shift comes out as +3.82 mm/s.", "At Au, a coarser mesh of k-points changes the quadrupole splitting by 0.05 mm/s.", "So its gradient, in 10²¹ V/m², isn't given as a value: Vzz = −0.48 along c and η = 0.", "By Löwdin's projections in the DFT code, Au's d orbitals hold 9.47 electrons, and dxy + dx²−y² − (dxz + dyz)/2 − dz² is 0.00, with z along the axis of Vzz. These counts move charge from anions to cations, so they compare only between sites with like neighbours, and to about 0.03 electron. A positive imbalance makes Vzz more positive, but uneven p orbitals, which aren't counted, often outweigh it.", "The isomer shift is against a source in Pt, from the density at the nucleus by a straight line that is fitted to the measured shifts of 12 sites. It misses those by nearly a fifth of their range, so the shift isn't given as a value.", "The remaining notes are on the crystal's structure and ground state.", "The crystal's relaxation began in space group P4/nbm with 30 atoms in the primitive cell, and ended within 0.03 Å of the higher symmetry of space group P4/mmm."]}, "run_times": {"this_property": ["r²SCAN single point with electric field gradients (15 atoms, 676 k-points): 45 s on 4 vCPUs (Intel Xeon).", "r²SCAN single point with electric field gradients on a coarser k-mesh as a check (15 atoms, 288 k-points): 44 s on 4 vCPUs (Intel Xeon).", "r²SCAN single point (15 atoms, 288 k-points): 79 s on 4 vCPUs (Intel Xeon).", "Together these used 11 vCPU-minutes."]}}